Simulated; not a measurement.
{"formula": "Sc3RhS6", "space_group": "R-3", "property": "band gap", "method": {"name": "HSE06, without phonons or spin–orbit coupling, but for the values that name the coupling", "program": "dft", "known_error": "In our tests on 13 compounds of Ru, Rh or Os without moments, to which it gave under 2.3 eV, HSE06's gap was always wider than the measured one, by 0.35 eV on average."}, "notes": ["Coordinates of k are in the reciprocal axes of the conventional cell."], "structure": {"cell": {"a": 6.384, "c": 16.825}, "sites": [["Sc", "3a", 0, 0, 0], ["Sc", "6c", 0, 0, 0.3183], ["Rh", "3b", 0, 0, 0.5], ["S", "18f", 0.0146, 0.3164, 0.582]], "relaxed_in": "r²SCAN", "starting_structure": "a calculated one from the Alexandria database"}, "values": {"band_gap_eV": 1.42, "gap_type": "indirect", "valence_top_at": "Γ", "conduction_bottom_at": "zone-boundary point k = (0, 0.5, 1)", "least_direct_gap_eV": 1.67, "least_direct_gap_at": "Γ", "band_gap_with_spin_orbit_eV": 1.41}, "ground_state": {"method": "r²SCAN", "program": "dft", "energy_above_hull_meV_per_atom": 94, "band_gap_eV": 0.89, "magnetic_order": "none"}, "notes_on_the_results": {"notes": ["The gap with spin–orbit coupling is HSE06's, less the 0.01 eV that the coupling takes from the gap in r²SCAN on this structure."]}, "run_times": {"this_property": ["HSE06 single point with band energies (10 atoms, 98 k-points, bands at 4 k-points): 24 s on 16 vCPUs (AMD EPYC).", "r²SCAN+SOC single point with band energies (10 atoms, 98 k-points, with a search for the band edges over many further k-points): 15 s on 16 vCPUs (AMD EPYC).", "Together these used 10 vCPU-minutes.", "Of these, the runs added for a study of the band edges with spin–orbit coupling (methods run: r²SCAN+SOC) used 4.0 vCPU-minutes.", "A calculation may also rest on runs that weren't added for it."]}}